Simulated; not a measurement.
{"material": "amorphous Ta₆₃Zr₃₇ oxide", "family": "optical oxide films and glasses", "design": {"base": "Ta", "second": "Zr", "second_percent": 37, "third": null, "third_percent": 0, "fourth": null, "fourth_percent": 0}, "nominal_atomic_percent": {"O": 69.83, "Ta": 19.0, "Zr": 11.16}, "method": "One cell of this glass, which learned potentials quenched from the melt and DFT then relaxed. One cell's values scatter about the glass's. Springs kept the hot anions from pairing. So fast a quench leaves more disorder than a real glass has, and the composition may really crystallise or unmix. VASP then calculated the cells in r²SCAN+rVV10 at one k-point, without spin. A cell counts as relaxed if no force is over 0.15 eV/Å. A learned potential proposes how the ions follow a strain or a field, and directions in which it slides are pinned. That can leave one cell's modulus a fifth too high. The moduli are Voigt's averages, an upper bound. Neighbours are counted within 1.32 times the cation's usual distance to its three nearest anions, and their means are over the cations. The mean bond length averages each kind of bond's median. The formation energy is from the elements' crystals and molecules, whose runs had their own cutoff and k-meshes, with no correction. The electrons' responses are plain r²SCAN's. The spectrum is of independent electrons on a finer mesh, with the empty bands raised by HSE06's shift. Tauc's line is fitted where α is 30,000 to 200,000 per cm, and no gap is given where it ends well below the cells' lowest transitions. The index is at 633 nm, from ε∞ in a finite field, with that spectrum's dispersion.", "check_against_measurements": {"summary": "Against measurements on dense films and bulk glasses of oxides and oxynitrides, this method's mean error, and its root-mean-square error in a change, were: density 1% low and 5% (45 cases); Young's modulus 18% low and 21% (29 cases); index 1% high and 3% (34 cases); dielectric constant κ 3% low and 37% (76 cases); Tauc gap 13% low and 23% (31 cases, and 1 with no value). Over amorphous materials of all sorts, they were 1% high and 2% for 50 bond lengths, and 1% high and 13% for 53 coordination numbers. No formation energy or thermal conductivity was compared.", "properties": {"density": {"bar": "met", "least_change_taken_as_resolved": "12%"}, "Young's modulus": {"bar": "missed, with an error in a change of 21% (23% among films), against a bar of 11% and 64% for predicting no change", "least_change_taken_as_resolved": "26%"}, "refractive index": {"bar": "missed, with an error in a change of 4.1% among films, against a bar of 3.5% and 19% for predicting no change", "least_change_taken_as_resolved": "7%"}, "dielectric constant κ": {"bar": "missed, with an error in a change of 37% (45% among films), against a bar of 15% and 90% for predicting no change", "least_change_taken_as_resolved": "57%"}, "Tauc gap": {"bar": "missed, with an error in a change of 23%, against a bar of 9% and 39% for predicting no change", "least_change_taken_as_resolved": "26%"}, "mean bond length": {"bar": "missed, with an error in a change of 2.7% among films, against a bar of 2% and 22% for predicting no change", "least_change_taken_as_resolved": "4%"}, "mean coordination number": {"bar": "missed, with an error in a change of 13% (15% among films), against a bar of 10% and 69% for predicting no change", "least_change_taken_as_resolved": "17%"}}}, "known_limit": "In the comparison with measurements, five of nine films with much La or Zr had a calculated κ of 1.6 to 1.8 times the measured one, though two of LaLuO₃ had a third too little. So a rise in κ that comes from adding either may not be real.", "atoms_in_the_cell": {"O": 67, "Ta": 18, "Zr": 11}, "density_g_per_cm3": 6.942, "youngs_modulus_gpa": 109.432, "mean_coordination": 6.0, "mean_bond_length_angstrom": 2.03, "formation_energy_ev_per_atom": -3.251, "bulk_modulus_gpa": 87.562, "shear_modulus_gpa": 42.359, "failures": [], "structure_from_the_learned_potential": {"cubic_cell_side_angstrom": 10.956, "positions_angstrom": {"O": [[3.564, 3.298, 6.381], [3.368, 6.141, 6.187], [4.835, 8.917, 9.217], [9.463, 10.519, 6.745], [0.482, 0.046, 8.505], [5.264, 9.116, 0.829], [8.901, 3.511, 0.19], [3.573, 4.751, 9.193], [0.493, 3.837, 9.298], [2.919, 8.341, 1.489], [6.24, 2.476, 2.81], [5.179, 8.562, 6.336], [8.223, 1.386, 5.194], [3.315, 10.674, 7.902], [4.735, 6.502, 10.746], [7.212, 5.541, 10.425], [5.931, 5.253, 7.959], [2.313, 7.708, 9.731], [10.493, 2.382, 7.051], [9.815, 2.977, 3.362], [9.14, 9.944, 10.622], [8.81, 3.997, 5.549], [0.786, 5.67, 5.065], [6.445, 0.085, 3.409], [10.827, 0.657, 4.607], [7.349, 3.076, 7.595], [6.856, 0.89, 0.165], [1.773, 4.908, 3.085], [10.917, 8.782, 8.925], [8.909, 9.088, 4.114], [2.098, 2.022, 8.329], [4.277, 5.314, 3.973], [1.721, 10.84, 2.64], [6.222, 3.461, 5.046], [5.126, 1.368, 8.336], [2.632, 0.855, 5.583], [4.769, 4.092, 1.623], [3.321, 2.359, 0.329], [9.346, 6.383, 3.969], [1.291, 2.371, 2.089], [9.285, 0.857, 1.83], [3.824, 9.833, 3.667], [0.678, 7.567, 2.736], [10.375, 4.895, 1.674], [10.091, 6.116, 9.902], [4.365, 0.427, 1.619], [2.291, 8.612, 7.263], [2.977, 7.63, 4.336], [0.858, 6.324, 7.722], [5.358, 0.736, 5.924], [7.204, 10.758, 8.391], [7.013, 5.523, 2.762], [0.452, 1.522, 10.82], [5.886, 3.164, 10.175], [1.052, 9.236, 4.738], [7.459, 9.276, 1.979], [10.451, 8.083, 6.251], [8.514, 5.803, 7.387], [2.55, 10.177, 10.475], [3.226, 2.732, 3.693], [8.738, 6.993, 1.364], [5.762, 8.002, 3.583], [9.215, 1.259, 9.116], [6.355, 6.05, 5.423], [8.52, 8.545, 8.344], [1.917, 5.241, 0.409], [0.957, 2.959, 4.934]], "Ta": [[0.031, 5.908, 3.212], [7.314, 4.698, 6.579], [2.176, 8.887, 3.103], [3.953, 8.168, 10.725], [6.472, 1.514, 4.673], [8.929, 5.476, 0.229], [9.406, 10.175, 8.638], [5.76, 4.368, 3.321], [1.79, 9.521, 8.788], [5.429, 4.986, 9.685], [9.884, 2.499, 5.191], [4.777, 7.132, 5.241], [5.327, 9.741, 2.598], [1.797, 1.461, 4.061], [10.194, 9.76, 5.205], [3.523, 1.618, 7.223], [0.186, 2.067, 8.799], [8.138, 10.687, 0.971]], "Zr": [[1.485, 7.4, 5.978], [7.896, 7.469, 3.081], [2.598, 4.459, 5.007], [10.228, 2.655, 1.429], [5.282, 2.075, 0.98], [7.117, 1.751, 9.009], [9.884, 7.087, 8.056], [1.733, 5.471, 9.401], [2.168, 0.776, 0.76], [2.673, 3.957, 1.609], [5.331, 10.108, 7.747]]}}, "structure_relaxed_by_dft": {"cubic_cell_side_angstrom": 10.845, "positions_angstrom": {"O": [[3.508, 3.293, 6.309], [3.3, 6.045, 6.193], [4.935, 8.746, 9.012], [9.295, 10.474, 6.727], [0.482, 0.036, 8.362], [5.484, 9.38, 0.619], [8.696, 3.432, 0.153], [3.58, 4.805, 9.131], [0.52, 3.805, 9.286], [3.407, 8.459, 1.664], [6.154, 2.483, 2.75], [5.245, 8.398, 6.249], [8.099, 1.283, 5.089], [3.364, 10.566, 7.852], [4.783, 6.542, 10.71], [7.201, 5.661, 10.323], [5.877, 5.371, 7.761], [2.397, 7.668, 9.686], [10.359, 2.371, 6.986], [9.601, 2.739, 3.26], [8.718, 9.757, 10.497], [8.713, 3.949, 5.389], [0.773, 5.692, 4.952], [6.347, 0.02, 3.128], [10.718, 0.604, 4.577], [7.341, 3.115, 7.566], [6.68, 0.972, 0.14], [1.655, 4.874, 3.035], [10.79, 8.706, 9.009], [8.639, 8.955, 4.249], [2.108, 2.012, 8.313], [4.198, 5.259, 3.945], [1.627, 10.696, 2.593], [6.149, 3.343, 5.003], [5.135, 1.435, 8.208], [2.561, 0.86, 5.565], [4.669, 4.107, 1.651], [3.213, 2.436, 0.227], [9.343, 6.308, 4.12], [1.237, 2.304, 2.054], [8.994, 0.658, 1.735], [3.772, 9.878, 3.76], [0.843, 7.534, 2.527], [10.307, 4.619, 1.639], [10.021, 6.023, 9.908], [4.153, 0.514, 1.59], [2.301, 8.537, 7.205], [2.983, 7.588, 4.371], [0.828, 6.274, 7.688], [5.297, 0.631, 5.791], [7.153, 10.695, 8.324], [7.062, 5.36, 2.495], [0.407, 1.414, 10.692], [5.827, 3.282, 10.058], [0.98, 9.094, 4.676], [7.356, 8.851, 2.032], [10.334, 8.059, 6.305], [8.493, 5.734, 7.234], [2.651, 10.057, 10.366], [3.163, 2.715, 3.634], [9.101, 6.8, 1.669], [5.569, 7.825, 3.52], [9.14, 1.255, 9.079], [6.405, 5.902, 5.047], [8.39, 8.452, 8.215], [1.9, 5.372, 0.47], [0.886, 2.934, 4.838]], "Ta": [[10.811, 5.927, 3.004], [7.258, 4.633, 6.464], [2.18, 8.852, 3.148], [4.065, 8.241, 10.577], [6.376, 1.418, 4.506], [8.848, 5.38, 0.342], [9.292, 10.071, 8.622], [5.754, 4.366, 3.31], [1.789, 9.433, 8.713], [5.429, 5.08, 9.538], [9.76, 2.428, 5.107], [4.696, 6.968, 5.215], [5.148, 9.474, 2.531], [1.763, 1.419, 3.999], [10.002, 9.664, 5.223], [3.506, 1.624, 7.168], [0.192, 2.056, 8.721], [7.715, 10.406, 1.011]], "Zr": [[1.423, 7.315, 5.949], [7.806, 7.253, 3.239], [2.503, 4.416, 4.941], [10.019, 2.431, 1.345], [5.155, 2.13, 0.929], [7.083, 1.784, 8.99], [9.744, 7.003, 8.081], [1.726, 5.48, 9.361], [2.193, 0.778, 0.755], [2.588, 3.959, 1.573], [5.363, 10.018, 7.565]]}}, "run_times": ["melt and quench on the learned potential PET-MAD-S 1.6 (with VASP's single points, to correct its pressure), 6 runs (96 to 103 atoms): 4,126 to 9,332 s each on 4 vCPUs (AMD EPYC, Intel Xeon).", "r²SCAN+rVV10 relaxation in VASP, 6 runs (96 to 103 atoms): 479 to 1,130 s each on 16 vCPUs (AMD EPYC).", "r²SCAN response to a field in VASP, 4 runs (96 to 103 atoms): 1,550 to 2,889 s each on 16 vCPUs (AMD EPYC, Intel Xeon).", "r²SCAN+rVV10 force constants in VASP, 4 runs (96 to 103 atoms): 409 to 941 s each on 16 vCPUs (AMD EPYC, Intel Xeon).", "r²SCAN+rVV10 elastic constants in VASP, 6 runs (96 to 103 atoms): 674 to 1,618 s each on 16 vCPUs (AMD EPYC, Intel Xeon).", "HSE06 levels in VASP, 4 runs (96 to 103 atoms): 156 to 503 s each on 16 vCPUs (AMD EPYC, Intel Xeon).", "r²SCAN optical spectrum in VASP, 4 runs (96 to 103 atoms): 439 to 1,240 s each on 16 vCPUs (AMD EPYC, Intel Xeon)."]}